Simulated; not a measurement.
{"formula": "TaNb5Ru6", "space_group": "Immm", "property": "Mössbauer parameters", "of": {"nucleus": "99Ru"}, "method": {"name": "r²SCAN", "program": "dft", "known_error": "In our tests its isomer shifts missed 11 measured ones by 0.06 mm/s on average, of a range of 1.9."}, "notes": ["The parameters are for atoms at rest. Velocities are for the γ ray of 89.4 keV. The coupling is eQVzz, for the excited level's tabulated quadrupole moment Q of +231 mb (Stone, IAEA, INDC(NDS)-0833, 2021). A site's number counts its element's sites in the structure's order.", "The isomer shift is against Ru metal, from the density at the nucleus by a straight line that is fitted to the measured shifts of 11 sites. Four of those are complex ions, which we calculated in salts of our own choice. We haven't compared this nucleus's calculated couplings with measured ones.", "Spin–orbit coupling is left out, which can move the gradients at and beside Ta. In our tests it moved some heavy elements' by next to nothing, and Bi's in Bi₂Se₃ by over half."], "structure": {"cell": {"a": 4.331, "b": 6.908, "c": 12.653}, "sites": [["Ta", "2a", 0, 0, 0], ["Nb", "2d", 0.5, 0, 0.5], ["Nb", "4i", 0, 0, 0.3585], ["Nb", "4j", 0.5, 0, 0.1835], ["Ru", "4h", 0, 0.2862, 0.5], ["Ru", "8l", 0, 0.2265, 0.1677]], "relaxed_in": "r²SCAN", "starting_structure": "a guess, made by putting other elements into another crystal's structure, and relaxing or resizing it with learned potentials"}, "values": {"sites": {"Ru1": {"isomer_shift_mm_per_s": 0.05, "quadrupole_coupling_mm_per_s": -0.44, "Vzz_1e21_V_per_m2": -5.72, "asymmetry": 0.04, "Vzz_axis": "along b"}, "Ru2": {"isomer_shift_mm_per_s": 0.03, "quadrupole_coupling_mm_per_s": 0.43, "Vzz_1e21_V_per_m2": 5.52, "asymmetry": 0.4, "Vzz_axis": "at 25° to its shortest bond (to Ta)"}}, "mean_isomer_shift_mm_per_s": 0.03}, "ground_state": {"method": "r²SCAN", "program": "dft", "energy_above_hull_meV_per_atom": 0, "magnetic_order": "none"}, "notes_on_the_results": {"notes": ["By Löwdin's projections, Ru1's d orbitals hold 7.30 electrons, and dxy + dx²−y² − (dxz + dyz)/2 − dz² is −0.04, with z along the axis of Vzz; Ru2's d orbitals hold 7.32 electrons, and dxy + dx²−y² − (dxz + dyz)/2 − dz² is +0.03, with z along the axis of Vzz. These counts move charge from anions to cations, so they compare only between sites with like neighbours, and to about 0.03 electron. A positive imbalance makes Vzz more positive, but uneven p orbitals, which aren't counted, often outweigh it."]}, "run_times": {"this_property": ["r²SCAN single point with electric field gradients, 2 runs (12 atoms): 10 s (480 k-points) and 20 s (1,080 k-points) on 16 vCPUs (AMD EPYC).", "r²SCAN single point (12 atoms, 480 k-points): 14 s on 16 vCPUs (AMD EPYC).", "Together these used 12 vCPU-minutes."]}}